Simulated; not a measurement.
{"formula": "CN", "space_group": "Pnnm", "property": "relaxed structure and formation energy", "method": {"name": "r²SCAN", "program": "dft", "known_error": "On compounds other than oxides and halides in our tests, it missed measured formation enthalpies by 0.06 eV per atom and volumes by 1.6% on average. Its competing phases and elements may have used any of our builds. Put on one zero, their energies agreed within 0.13 meV per atom in nine of ten, but about one magnetic run in fifty ended in another state."}, "notes": ["A learned potential took the relaxation's first steps, and DFT finished it. No distortion of lower symmetry was looked for, except any that an order of spins or orbitals brings, so the crystal may be unstable against one.", "The hull is built from a list of measured and predicted phases of these elements, in the same method. Most of those were relaxed by a learned potential and then loosely by DFT, which in a few left the potential's cell as it was.", "The formation energy is relative to graphite and N₂ molecules.", "The gap in r²SCAN is typically 20 to 30% too narrow, by our tests."], "structure": {"cell": {"a": 3.933, "b": 5.293, "c": 2.363}, "sites": [["C", "4g", 0.0493, 0.1458, 0], ["N", "4g", 0.2572, 0.6917, 0]], "relaxed_in": "r²SCAN", "before_relaxation": {"source": "a calculated one from the Materials Cloud three-dimensional crystals database, as copied in the data set Massive Atomic Diversity", "space_group": "Pnnm", "cell": {"a": 3.927, "b": 5.279, "c": 2.361}, "sites": [["C", "4g", 0.0488, 0.1463, 0], ["N", "4g", 0.2575, 0.692, 0]]}}, "values": {"formation_energy_eV_per_atom": 0.397, "energy_above_hull_meV_per_atom": 405, "cohesive_energy_eV_per_atom": 5.8, "band_gap_eV": 4.13, "gap_is_direct": false, "least_direct_gap_eV": 4.97, "density_g_per_cm3": 3.51, "volume_Å3_per_atom": 6.15, "magnetic_order": "none", "dimensions_of_bonding": 3, "is_polar": false, "nearest_neighbours_Å": {"C–N": 1.43}, "neighbours": {"C": "3 N (2 at 1.43 and 1 at 1.48 Å) and 1 C at 1.59 Å", "N": "3 C (2 at 1.43 and 1 at 1.48 Å)"}, "lowest_mixture_of_other_formulas": [{"formula": "N2", "space_group": "Pa-3", "share_of_atoms": 0.5, "formation_energy_eV_per_atom": -0.016, "structure_is_from": "the Materials Project"}, {"formula": "C", "share_of_atoms": 0.5}], "energy_above_that_mixture_meV_per_atom": 405}, "notes_on_the_results": {"notes": ["Through its 3 N, C shares corners with 6 C (C–N–C 112 to 122°).", "Another structure of this formula, a measured one (COD 2310460) in space group Pbca, made of separate C₂N₂ molecules, lies 331 meV per atom above the crystal.", "No moments survive from a start with parallel spins.", "The band gap is indirect, from Γ to the zone-boundary point k = (0, 0.5, 0.5). The least direct gap lies at a point near k = (0.04, 0, 0). Here k is in the reciprocal axes of the conventional cell."]}, "run_times": {"relaxation_and_ground_state": ["r²SCAN single point, 2 runs (8 atoms): 6 s (168 k-points, spin-polarised) and 7 s (770 k-points) on 4 vCPUs (Intel Xeon).", "r²SCAN relaxation (8 atoms, 168 k-points, 8 steps): 6 s on 4 vCPUs (AMD EPYC).", "r²SCAN single point with band energies, 4 runs (8 atoms, 168 k-points): from 4 s (bands at 36 k-points) to 6 s (bands at 220 k-points) on 4 vCPUs, summing to 19 s.", "Together these used 2.5 vCPU-minutes."]}}